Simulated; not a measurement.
{"film": "amorphous InGaZnO₄ (cooled at 3 K/ps)", "defect": "one H in an oxygen vacancy", "method": "Plane-wave PAW DFT in VASP 6.6.1, with the potentials In_d, Ga_d_GW, Zn, O and H, at 450 eV, in a periodic amorphous cell of about 72 metal atoms, made self-consistent at the one k-point (¼, ¼, ¼). Each run begins with a rough one in PBEsol, which in a charged cell gives a BRMIX warning, as it starts from neutral atoms. Every run is a single point at a structure that r²SCAN relaxed in our DFT code, in a cell that a learned potential had quenched. A defect's structure is a minimum from a search about one site. It needn't be the lowest there, nor its charge the stable one. The cell has one defect for about 100 O, and a uniform background cancels any charge. Its O are matched to the perfect film's by the least movement, which also names any vacant site, and a distance from the defect is from the nearest of that site and its H. r²SCAN and LAK are meta-GGAs, and HSE06 is a screened hybrid. A quadrupole coupling, as NMR sees it, is C_Q = eQV_zz/h, where V_zz is the largest principal value in size of the electric field gradient at the nucleus, with the atoms at rest and no spin. η is that tensor's asymmetry, from 0 to 1, and near 1 the sign of C_Q means little. Q is 2.85783 for ²H, −25.58 for ¹⁷O, 772 for ¹¹⁵In, 107 for ⁷¹Ga and 122 for ⁶⁷Zn, in mb (Pyykkö, Mol. Phys. 116, 1328, 2018), the last good to 8%. The cores are frozen, so their polarisation is left out. The atoms described are any H, any hydroxyl's O, the nearest metal to any H on metal and, where electrons are trapped, the nearby metal or pair of metals whose spheres gain most s electrons in r²SCAN. Beside an H, those must also match the metals that hold the electrons in our DFT code. If that leaves no O or no metal, the most changed one is added, which is that within 4 Å whose 1s level the defect moves most, up or down. In, Ga and Zn count as bonded to O within 2.65, 2.35 and 2.5 Å, and to H within 2.45, 2.2 and 2.25, and H to O within 1.3.", "film's_making": "The film is modelled by 8 cubic, periodic and stoichiometric cells of 168 atoms, with no surface and no hydrogen of their own. A learned potential cooled each from a melt, at 3 K/ps from 1,900 to 700 K, at no pressure. r²SCAN relaxed the cells to zero pressure, though a cube keeps a shear stress of about 1 GPa, and aged them: it put a vacancy (neutral, and +2) or a proton at each O, or a hydride beside each metal atom, relaxed, undid that and relaxed again, and kept any form that was over 0.04 eV lower with no O–O or metal–metal bond. A wider search can still find lower ones. A sputtered or ALD film isn't made so, and its structure may differ.", "known_errors": "Against PySCF's r²SCAN with all electrons in 11 small molecules, the gradients at In, Ga and Zn were on average 10 to 12% too small with the usual potentials, and 2 to 4% with semicore ones, which free the next s and p shells. With either they were about 4% too small at O, and 3% too large at H. In four cells of amorphous InGaZnO₄, semicore potentials raised In's by 10%, Ga's by 9% and Zn's by 4%. No value here is corrected for that. In five defects' cells with the usual potentials, a cutoff of 600 eV or four k-points moved an element's in r²SCAN by under 1% on average. No larger cell was tried, and no second code has repeated a film.", "lab_check": "Against seven measured couplings of Zn, Ga and O in crystalline oxides and hydroxides, r²SCAN's median miss was 20%, which misses our bar of 15%, LAK's 20% and HSE06's 18%. r²SCAN's were 20 to 26% too small at three Ga, 43% at the one Zn, and up to 17% too large at three O. With semicore potentials, which we tried afterwards, its median miss was 18%. We found none at In or H, or in a film.", "series": "Quadrupole couplings: single H atoms in oxygen vacancies in amorphous InGaZnO₄ (cooled at 3 K/ps)", "cell": {"name": "cell 5, site 91", "atoms_with_no_defect": "In24 Ga24 Zn24 O96", "side_Å": 12.88, "film's_density_g/cm³": 5.88}, "charge": "−1", "hydrogen_is": "H on metal", "metals_about_the_vacant_site_in_the_perfect_film": "InGaZn", "atoms_within_4_Å_of_the_defect_or_described_below,_by_their_numbers_in_this_cell,_xyz_in_Å": "the vacant site: -1.23 0.43 -0.80; H 167: 0.00 0.00 0.00; Zn 49: -0.44 1.30 0.93; In 12: -1.56 1.81 -1.77; Zn 57: -0.28 -1.26 1.19; Ga 33: -2.85 -0.42 -0.67; O 145: -1.79 2.65 0.35; O 123: -1.26 0.17 2.34; O 159: -2.12 -2.05 -0.17; O 72: 1.63 -1.53 1.57; O 82: 0.64 -2.51 -1.01; Ga 42: 0.94 -1.20 -2.32; O 84: 2.72 0.05 -0.82; O 139: 1.19 2.19 1.44; O 147: -0.78 -1.61 -3.02; O 166: -3.92 0.29 0.76; O 105: 1.17 0.55 -2.86; O 141: -3.65 2.33 -1.92; Zn 53: -4.02 2.19 0.04; Ga 43: 2.47 1.66 -1.67; O 125: -4.37 -0.77 -1.78; O 138: 1.11 2.94 -1.57; In 23: 3.41 -0.33 1.12; O 104: -1.17 2.87 -3.54; O 153: -1.06 -2.79 2.22; Zn 59: -4.18 0.67 -3.07; Ga 37: -1.58 -0.78 -4.41; In 21: 2.10 -3.26 0.43; In 11: -1.25 -3.33 -1.82; O 144: -2.85 0.51 -4.43", "about_this_form": ["A wider search in r²SCAN has since found a lower form at this site and charge.", "Its H is bonded as at charge +1, and metals nearby trap the two further electrons. Except in Ga-rich films with no In, such forms nearly always lie over their site's form at +1 in HSE06, even with the Fermi level at the conduction edge."], "nuclei": [{"nucleus": "²H of atom 167", "is": "an H on metal", "neighbours_(and_how_many_O_each_metal_has)": "Zn at 1.66 Å (3 O), Zn at 1.76 Å (4 O); nearest O at 2.66 and 2.73 Å", "C_Q_MHz": {"r²SCAN": -0.04, "LAK": -0.042, "HSE06": -0.042}, "η": {"r²SCAN": 0.79, "LAK": 0.79, "HSE06": 0.77}}, {"nucleus": "¹⁷O of atom 138", "is": "the most changed O within 4 Å", "neighbours_(and_how_many_O_each_metal_has)": "Ga at 1.87 Å (5 O), Zn at 1.95 Å (4 O), In at 2.18 Å (6 O)", "from_the_defect_Å": 3.51, "in_the_perfect_film": "Ga at 1.94 Å (5 O), Zn at 2.00 Å (4 O), In at 2.23 Å (6 O), In at 2.35 Å (5 O)", "moved_from_there_Å": 0.15, "in_the_perfect_film_in_r²SCAN": {"C_Q_MHz": 2.42, "η": 0.7}, "C_Q_MHz": {"r²SCAN": 2.99, "LAK": 2.87, "HSE06": 3.08}, "η": {"r²SCAN": 0.29, "LAK": 0.34, "HSE06": 0.27}}, {"nucleus": "⁶⁷Zn of atom 49", "is": "the nearest metal to an H on metal", "neighbours": "O at 1.93, 1.99 and 2.00 Å; H at 1.66 Å; nearest metal Zn at 2.58 Å", "from_the_defect_Å": 1.66, "in_the_perfect_film": "O at 1.92, 1.93, 2.02 and 2.06 Å; nearest metal Zn at 2.85 Å", "moved_from_there_Å": 0.19, "in_the_perfect_film_in_r²SCAN": {"C_Q_MHz": 24.7, "η": 0.35}, "C_Q_MHz": {"r²SCAN": 14.7, "LAK": 15.0, "HSE06": 15.0}, "η": {"r²SCAN": 0.48, "LAK": 0.49, "HSE06": 0.52}}, {"nucleus": "¹¹⁵In of atom 12", "is": "a metal with a share of the trapped electrons", "neighbours": "O at 2.10, 2.16 and 2.29 Å; nearest metal Ga at 2.80 Å", "from_the_defect_Å": 1.72, "in_the_perfect_film": "O at 2.05, 2.12, 2.18, 2.18 and 2.35 Å; nearest metal Zn at 2.90 Å", "moved_from_there_Å": 0.61, "s_electrons_gained_in_r²SCAN": 0.15, "in_the_perfect_film_in_r²SCAN": {"C_Q_MHz": -299, "η": 0.64}, "C_Q_MHz": {"r²SCAN": -302, "LAK": -309, "HSE06": -325}, "η": {"r²SCAN": 0.38, "LAK": 0.37, "HSE06": 0.38}}, {"nucleus": "⁷¹Ga of atom 33", "is": "a metal with a share of the trapped electrons", "neighbours": "O at 1.86, 1.91 and 1.93 Å; nearest metal In at 2.80 Å", "from_the_defect_Å": 1.83, "in_the_perfect_film": "O at 1.83, 1.87, 1.88 and 1.88 Å; nearest metal Zn at 2.99 Å", "moved_from_there_Å": 0.2, "s_electrons_gained_in_r²SCAN": 0.08, "in_the_perfect_film_in_r²SCAN": {"C_Q_MHz": 12.3, "η": 0.76}, "C_Q_MHz": {"r²SCAN": 8.8, "LAK": 9.8, "HSE06": 8.9}, "η": {"r²SCAN": 0.77, "LAK": 0.89, "HSE06": 0.71}}], "other_atoms_within_4_Å": {"columns": "the atom (and its neighbours), its distance from the defect in Å, C_Q in MHz in the perfect film in r²SCAN, the same here in r²SCAN, LAK and HSE06, and η here in r²SCAN", "rows": ["Zn 57 (4 O and 1 H, was 5 O) 1.76 -15.4 22.8 23.5 23.4 0.42", "O 145 (InGaZn2) 2.56 -2.14 -3.23 -3.02 -3.41 0.83", "O 123 (InZn3) 2.66 -2.96 -2.84 -2.69 -3.05 0.76", "O 159 (InGa2Zn) 2.71 -3.90 -4.81 -4.53 -4.98 0.54", "O 72 (In3Zn) 2.73 -1.84 1.94 1.85 2.03 0.55", "O 82 (In2Ga, was In2GaZn) 2.78 3.03 4.94 4.66 5.18 0.44", "Ga 42 (4 O) 2.78 27.4 31.7 31.8 32.7 0.83", "O 84 (InGa2) 2.84 3.13 3.87 3.65 4.04 0.27", "O 139 (InGaZn) 2.88 3.71 3.38 3.14 3.50 0.65", "O 147 (InGa2) 3.05 5.17 4.89 4.60 5.09 0.58", "O 166 (In2GaZn) 3.12 -2.16 -2.26 -2.12 -2.42 0.43", "O 105 (Ga2Zn) 3.14 -4.55 -4.60 -4.41 -4.73 0.52", "O 141 (InZn3) 3.27 2.56 2.85 2.64 2.93 0.12", "Zn 53 (5 O) 3.40 -17.9 -17.0 -17.3 -17.6 0.54", "Ga 43 (5 O) 3.41 11.0 -18.5 -18.6 -19.1 0.35", "O 125 (InGaZn2) 3.50 -2.34 -1.57 -1.46 -1.61 0.70", "In 23 (5 O) 3.61 411 418 411 438 0.23", "O 104 (InGaZn) 3.67 4.63 4.44 4.30 4.53 0.25", "O 153 (Ga2Zn) 3.72 4.26 4.67 4.27 4.90 0.45", "Zn 59 (4 O) 3.72 -17.1 16.7 17.2 17.0 0.85", "Ga 37 (4 O) 3.82 -17.2 -17.3 -17.3 -18.2 0.48", "In 21 (6 O) 3.90 240 223 220 232 0.86", "In 11 (6 O) 3.90 173 153 150 161 0.78", "O 144 (GaZn2) 3.98 4.36 4.52 4.23 4.67 0.38"]}, "run_times": ["r²SCAN ground state, with core levels and field gradients, in VASP, 2 runs (168 atoms): 785 to 863 s each on 16 vCPUs (AMD EPYC, Intel Xeon).", "LAK ground state, with core levels and field gradients, in VASP (168 atoms): 943 s on 16 vCPUs (AMD EPYC).", "HSE06 ground state, with core levels and field gradients, in VASP (168 atoms): 3,441 s on 16 vCPUs (Intel Xeon)."]}